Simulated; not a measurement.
{"formula": "Y4Au5Zn3", "space_group": "Pm", "property": "Mössbauer parameters", "of": {"nucleus": "197Au"}, "method": {"name": "r²SCAN", "program": "dft", "known_error": "Those of linear gold(I) were 11 to 38% too small, and those of square-planar gold(III) up to 1.9 mm/s off, most of all where the measured one is near zero."}, "notes": ["Spin–orbit coupling is left out, which can move the gradients at and beside Au. In our tests it moved some heavy elements' by next to nothing, and Bi's in Bi₂Se₃ by over half.", "The line was fitted to shifts from −1.47 to +2.45 mm/s, so one outside that range may be further off."], "structure": {"cell": {"a": 6.9, "b": 4.545, "c": 7.882, "beta": 89.95}, "sites": [["Y", "1a", 0, 0, 0], ["Y", "1a", 0.5008, 0, 0.9264], ["Y", "1b", 0.0131, 0.5, 0.4184], ["Y", "1b", 0.5084, 0.5, 0.4938], ["Au", "1a", 0.2192, 0, 0.6399], ["Au", "1a", 0.2936, 0, 0.2976], ["Au", "1a", 0.7343, 0, 0.2995], ["Au", "1b", 0.2839, 0.5, 0.1006], ["Au", "1b", 0.7788, 0.5, 0.798], ["Zn", "1a", 0.8071, 0, 0.6309], ["Zn", "1b", 0.1894, 0.5, 0.785], ["Zn", "1b", 0.7037, 0.5, 0.1291]], "relaxed_in": "r²SCAN", "starting_structure": "a guess, made by putting other elements into another crystal's structure, and relaxing or resizing it with learned potentials"}, "values": {"sites": {"Au1": {"isomer_shift_mm_per_s": null, "quadrupole_splitting_mm_per_s": 3.57, "Vzz_1e21_V_per_m2": 33.4, "asymmetry": 0.22, "Vzz_axis": "towards a neighbouring Zn"}, "Au2": {"isomer_shift_mm_per_s": null, "quadrupole_splitting_mm_per_s": 3.23, "Vzz_1e21_V_per_m2": 30.1, "asymmetry": 0.29, "Vzz_axis": "towards a neighbouring Au"}, "Au3": {"isomer_shift_mm_per_s": null, "quadrupole_splitting_mm_per_s": 3.88, "Vzz_1e21_V_per_m2": 36.3, "asymmetry": 0.2, "Vzz_axis": "at 89° to its shortest bond (to Zn)"}, "Au4": {"isomer_shift_mm_per_s": null, "quadrupole_splitting_mm_per_s": 3.11, "Vzz_1e21_V_per_m2": 29.3, "asymmetry": 0.11, "Vzz_axis": "at 88° to its shortest bond (to Zn)"}, "Au5": {"isomer_shift_mm_per_s": null, "quadrupole_splitting_mm_per_s": 3.26, "Vzz_1e21_V_per_m2": 30.5, "asymmetry": 0.22, "Vzz_axis": "towards a neighbouring Zn"}}}, "ground_state": {"method": "r²SCAN", "program": "dft", "energy_above_hull_meV_per_atom": 15, "magnetic_order": "none"}, "notes_on_the_results": {"notes": ["The parameters are for atoms at rest. Velocities are for the γ ray of 77.3 keV. The splitting has the sign of eQVzz, for the ground level's tabulated quadrupole moment Q of +547 mb (Stone, IAEA, INDC(NDS)-0833, 2021). A site's number counts its element's sites in the structure's order.", "At Au1 the isomer shift comes out as +5.00 mm/s.", "At Au2 the isomer shift comes out as +4.59 mm/s.", "At Au3 the isomer shift comes out as +5.16 mm/s.", "At Au4 the isomer shift comes out as +5.20 mm/s.", "At Au5 the isomer shift comes out as +5.06 mm/s.", "By Löwdin's projections in the DFT code, Au1's d orbitals hold 9.64 electrons, and dxy + dx²−y² − (dxz + dyz)/2 − dz² is −0.02, with z along the axis of Vzz; Au3's d orbitals hold 9.63 electrons, and dxy + dx²−y² − (dxz + dyz)/2 − dz² is −0.02, with z along the axis of Vzz; Au5's d orbitals hold 9.64 electrons, and dxy + dx²−y² − (dxz + dyz)/2 − dz² is −0.02, with z along the axis of Vzz. These counts move charge from anions to cations, so they compare only between sites with like neighbours, and to about 0.03 electron. A positive imbalance makes Vzz more positive, but uneven p orbitals, which aren't counted, often outweigh it.", "The isomer shift is against a source in Pt, from the density at the nucleus by a straight line that is fitted to the measured shifts of 12 sites. It misses those by nearly a fifth of their range, so the shift isn't given as a value."]}, "run_times": {"this_property": ["r²SCAN single point with electric field gradients (12 atoms, 720 k-points): 6.4 min on 4 vCPUs (Intel Xeon).", "r²SCAN single point with electric field gradients on a coarser k-mesh as a check (12 atoms, 360 k-points): 1.9 min on 4 vCPUs (Intel Xeon).", "r²SCAN single point (12 atoms, 360 k-points): 34 s on 16 vCPUs (AMD EPYC).", "Together these used 43 vCPU-minutes."]}}